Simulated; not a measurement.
{"formula": "Sc2MgAu4Ga", "space_group": "R-3m", "property": "electric field gradients and quadrupole couplings", "method": {"name": "r²SCAN", "program": "dft", "known_error": "These runs use's own PAW data, which differ from the ground state's."}, "notes": ["The gradients are for atoms at rest. Vzz is the tensor's principal value of largest size. A coupling is the size of eQVzz/h, for the isotope's tabulated quadrupole moment Q (Stone, IAEA, INDC(NDS)-0833, 2021). A site's number counts its element's sites in the structure's order.", "Spin–orbit coupling is left out, which can move the gradients at and beside Au. In our tests it moved some heavy elements' by next to nothing, and Bi's in Bi₂Se₃ by over half."], "caution": "Some of these results are doubtful; see the notes after them.", "values": {"sites": {"Sc": {"Vzz_1e21_V_per_m2": 0.23, "asymmetry": 0.0, "isotope": "45Sc", "quadrupole_coupling_size_MHz": 1.24, "highest_NQR_line_MHz": 0.265}, "Mg": {"Vzz_1e21_V_per_m2": -0.29, "asymmetry": 0.0, "isotope": "25Mg", "quadrupole_coupling_size_MHz": 1.4, "highest_NQR_line_MHz": 0.419}, "Au1": {"Vzz_1e21_V_per_m2": -0.11, "asymmetry": 0.0, "Vzz_axis": "along c (along its bonds to Mg and Sc)", "isotope": "197Au", "quadrupole_coupling_size_MHz": 1.4, "highest_NQR_line_MHz": 0.699}, "Au2": {"Vzz_1e21_V_per_m2": -1.32, "asymmetry": 0.0, "Vzz_axis": "along c (along its bonds to Ga and Sc)", "isotope": "197Au", "quadrupole_coupling_size_MHz": 17.4, "highest_NQR_line_MHz": 8.7}, "Ga": {"Vzz_1e21_V_per_m2": 0.74, "asymmetry": 0.0, "isotope": "69Ga", "quadrupole_coupling_size_MHz": 3.07, "highest_NQR_line_MHz": 1.53}}}, "structure": {"cell": {"a": 4.666, "c": 22.966}, "sites": [["Sc", "6c", 0, 0, 0.2472], ["Mg", "3a", 0, 0, 0], ["Au", "6c", 0, 0, 0.1222], ["Au", "6c", 0, 0, 0.3726], ["Ga", "3b", 0, 0, 0.5]], "relaxed_in": "r²SCAN", "starting_structure": "a calculated one from the Alexandria database"}, "ground_state": {"method": "r²SCAN", "program": "dft", "energy_above_hull_meV_per_atom": 70, "magnetic_order": "none"}, "notes_on_the_results": {"notes": ["At Au1, a coarser mesh of k-points changes the gradient by 37%.", "By Löwdin's projections in the DFT code, Au1's d orbitals hold 9.63 electrons, and dxy + dx²−y² − (dxz + dyz)/2 − dz² is −0.03, with z along the axis of Vzz; Au2's d orbitals hold 9.69 electrons, and dxy + dx²−y² − (dxz + dyz)/2 − dz² is +0.03, with z along the axis of Vzz. These counts move charge from anions to cations, so they compare only between sites with like neighbours, and to about 0.03 electron. A positive imbalance makes Vzz more positive, but uneven p orbitals, which aren't counted, often outweigh it.", "The gradient at Au1 and Au2 is less sure than the known error says. Those of linear gold(I) were 11 to 38% too small, and those of square-planar gold(III) up to 1.9 mm/s off, most of all where the measured one is near zero.", "At Sc, Mg and Ga, a coarser mesh of k-points may change the gradient by up to a quarter, or by 0.04 × 10²¹ V/m² where it is small."]}, "run_times": {"this_property": ["r²SCAN single point with electric field gradients (8 atoms, 2,916 k-points): 46 s on 4 vCPUs (Intel Xeon).", "r²SCAN single point with electric field gradients on a coarser k-mesh as a check (8 atoms, 1,372 k-points): 30 s on 4 vCPUs (Intel Xeon).", "r²SCAN single point (8 atoms, 784 k-points): 22 s on 4 vCPUs (AMD EPYC).", "Together these used 6.5 vCPU-minutes."]}}